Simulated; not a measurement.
{"formula": "Y2ZnPdO6", "space_group": "P2_1/c", "property": "refractive index and optical absorption", "method": {"name": "r²SCAN by independent particles, moved to HSE06's gap, without excitons, local fields, phonons or spin–orbit coupling", "program": "dft", "known_error": "In our tests on 54 crystals with direct gaps over 1.2 eV, it missed the refractive index measured below the gap by 3% on average, while Abbe numbers were about a quarter too high, and absorption near the edge was often only half the measured."}, "notes": ["If this gap lies between the filled and the empty d levels of Pd, excitations within that shell can absorb light far below it.", "The onsets share the error of HSE06's gap. We have no test on such crystals, and in our tests on nine compounds of Pd, Pt or Ir without moments, none an oxide, fluoride or chloride, HSE06 missed the measured gap by 0.3 eV on average, either way.", "Coordinates of k are in the reciprocal axes of the conventional cell.", "The remaining notes are on the crystal's structure and ground state.", "The gap of an oxide of Zn, Cd, In or tetravalent Sn in r²SCAN is often half the real one."], "structure": {"cell": {"a": 5.298, "b": 5.687, "c": 9.269, "beta": 124.82}, "sites": [["Y", "4e", 0.2715, 0.0766, 0.749], ["Zn", "2a", 0, 0, 0], ["Pd", "2d", 0.5, 0, 0.5], ["O", "4e", 0.1323, 0.0454, 0.2529], ["O", "4e", 0.249, 0.6895, 0.0583], ["O", "4e", 0.3796, 0.1988, 0.0614]], "relaxed_in": "r²SCAN", "starting_structure": "a calculated one from the Alexandria database"}, "values": {"refractive_index_at_long_wavelengths": 2.39, "electronic_permittivity": 5.71, "refractive_index_at_589_nm": 2.53, "refractive_index_at_589_nm_by_polarisation": {"at 49° from c": 2.5, "at 14° from a": 2.53, "along b": 2.58}, "birefringence_at_long_wavelengths": 0.065, "birefringence_at_589_nm": 0.077, "abbe_number": 12, "onset_of_direct_absorption_at_1_per_μm_eV": 3.4, "onset_above_band_gap_eV": 0.3, "onset_of_direct_absorption_at_10_per_μm_eV": 3.63, "direct_absorption_at_589_nm_per_μm": 0, "efficiency_of_an_ideal_solar_cell_0.5_μm_thick_by_direct_absorption_percent": 1.9}, "ground_state": {"method": "r²SCAN", "program": "dft", "energy_above_hull_meV_per_atom": 24, "magnetic_order": "none"}, "notes_on_the_results": {"notes": ["Every transition is moved up by 1.27 eV, which makes the least direct gap 3.12 eV, as in HSE06. That is also its band gap, to within 0.02 eV.", "The transition across r²SCAN's least direct gap, at the zone-boundary point k = (0.5, 0.5, −0.5), is forbidden or nearly so: its Kane energy 2|p|²/m is under 0.01 eV. The first transition at that point whose mean Kane energy is 1 eV or more lies 1.55 eV higher.", "The polarisations' onsets lie close together: their spread, from where one reaches 1 per μm to where all do, is 0.05 eV.", "Up to 10 eV, the mean ε₂, smoothed by 0.1 eV, has a peak of 12 at 4.2 eV.", "Sunlight (AM1.5G) offers 1.3 mA/cm² above the band gap of 3.10 eV, of which a film 500 nm thick on a mirror, with no reflection at its front, absorbs 0.8. With only the radiative loss of a perfect absorber with that gap, a film's efficiency would be 1.9%."]}, "run_times": {"this_property": ["HSE06 single point with band energies (20 atoms, 54 k-points, bands at 7 k-points): 39 s on 16 vCPUs (AMD EPYC).", "r²SCAN single point with independent-particle optics, 2 runs (20 atoms, 72 k-points): 27 s (1 k-point for the optics, 58 empty bands) and 7.5 min (84 empty bands, k·p interpolation between the k-points) on 4 vCPUs (AMD EPYC).", "Together these used 42 vCPU-minutes."]}}